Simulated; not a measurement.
{"formula": "Cs2Rb2ZnAs2", "space_group": "R-3m", "property": "phonon spectrum", "method": {"name": "harmonic phonons by finite displacements in r²SCAN+rVV10", "program": "The DFT code for the forces and phonopy 4.13 for the interpolation, with our own scripts for the force constants and sums", "known_error": "In our tests of r²SCAN on insulators without moments, the highest optical frequency at Γ, without any longitudinal shift, was typically 1.3% from the measured one (91 crystals) and the entropy at 298 K 1.2% (62), with nine in ten within about 6 and 4%, but one soft polar mode was 30% too low."}, "notes": ["The force constants are from frozen waves at 4 distinct wavevectors, on a superlattice that is at least 11 Å across.", "The LO–TO splitting is from Born charges and ε∞ found by perturbation theory with r²SCAN.", "The optical frequencies at Γ are without the shift of the longitudinal modes.", "The sums over the modes are given whether or not the crystal survives to each temperature, and leave out anharmonicity and thermal expansion.", "An instability between the calculated wavevectors could be missed, as could a weak one to a uniform strain.", "The Debye temperature is that of a Debye spectrum with the same mean frequency, and can lie far from the usual one, which rests on the sound waves.", "The dispersion's lines are in the reciprocal axes of the conventional cell, and run from Γ up to the wave that doubles the primitive cell. A point with * is interpolated, which is least sure for the lowest branches, and can make a real mode imaginary. At ζ = 0 the longitudinal modes have their shift for that direction.", "Wavevectors q are in the reciprocal axes of the conventional cell."], "caution": "The crystal's structure or ground state is in some doubt; see the notes after the results.", "structure": {"cell": {"a": 5.998, "c": 28.528}, "sites": [["Cs", "6c", 0, 0, 0.207], ["Rb", "6c", 0, 0, 0.3761], ["Zn", "3a", 0, 0, 0], ["As", "6c", 0, 0, 0.08]], "relaxed_in": "r²SCAN+rVV10", "starting_structure": "a calculated one from the Open Quantum Materials Database"}, "values": {"has_imaginary_modes": false, "highest_frequency_cm-1": 343, "optical_frequencies_at_gamma_cm-1": [27, 27, 47, 48, 58, 58, 60, 68, 68, 74, 91, 91, 93, 93, 108, 108, 212, 331], "highest_longitudinal_frequency_at_gamma_cm-1": 343, "frequencies_at_zone_boundary_cm-1": {"q = (0, 0, 3/2)": [14, 14, 20, 20, 37, 47, 60, 60, 60, 60, 66, 66, 73, 91, 91, 93, 93, 108, 108, 214, 343], "q = (1/2, 0, 1/2)": [26, 33, 34, 37, 40, 48, 52, 56, 57, 60, 67, 74, 84, 87, 89, 90, 94, 109, 114, 208, 328], "q = (0, 1/2, 1)": [30, 33, 33, 43, 43, 47, 51, 53, 56, 63, 65, 74, 80, 87, 89, 91, 94, 110, 114, 208, 330]}, "dispersion_cm-1": {"(ζ, 0, 0)": {"ζ = 0": [0, 0, 0, 27, 27, 47, 48, 58, 58, 60, 68, 68, 75, 91, 93, 93, 106, 108, 116, 212, 331], "ζ = 3/8*": [24, 30, 34, 38, 38, 49, 53, 55, 57, 59, 67, 73, 74, 89, 90, 94, 98, 109, 114, 209, 328], "ζ = 3/4*": [21, 26, 32, 38, 40, 47, 50, 57, 57, 62, 62, 69, 71, 90, 92, 94, 100, 109, 111, 210, 334], "ζ = 9/8*": [15, 19, 25, 30, 35, 44, 53, 58, 59, 62, 66, 66, 74, 90, 93, 93, 97, 109, 109, 212, 340], "ζ = 3/2": [30, 33, 33, 43, 43, 47, 51, 53, 56, 63, 65, 74, 80, 87, 89, 91, 94, 110, 114, 208, 330]}, "(ζ, ζ, 0)": {"ζ = 0": [0, 0, 0, 27, 27, 47, 48, 58, 58, 60, 68, 68, 75, 91, 93, 93, 106, 108, 116, 212, 331], "ζ = 1/6*": [18, 27, 33, 38, 38, 49, 51, 52, 54, 64, 65, 69, 73, 90, 91, 93, 104, 109, 114, 210, 329], "ζ = 1/4*": [27, 33, 35, 39, 46, 48, 50, 56, 58, 65, 65, 73, 73, 87, 88, 92, 96, 110, 113, 209, 328], "ζ = 1/3*": [30, 34, 37, 44, 45, 46, 57, 59, 59, 59, 67, 70, 82, 83, 84, 92, 92, 112, 112, 208, 328], "ζ = 1/2": [30, 33, 33, 43, 43, 47, 51, 53, 56, 63, 65, 74, 80, 87, 89, 91, 94, 110, 114, 208, 330]}, "(0, 0, ζ)": {"ζ = 0": [0, 0, 0, 27, 27, 47, 52, 58, 58, 60, 68, 68, 91, 91, 91, 93, 93, 108, 108, 212, 343], "ζ = 3/8*": [4, 4, 14, 26, 26, 47, 52, 58, 58, 60, 68, 68, 89, 91, 91, 93, 93, 108, 108, 213, 343], "ζ = 3/4*": [8, 8, 24, 24, 26, 47, 53, 59, 59, 61, 67, 67, 84, 91, 91, 93, 93, 108, 108, 213, 343], "ζ = 9/8*": [12, 12, 22, 22, 35, 47, 55, 60, 60, 61, 67, 67, 77, 91, 91, 93, 93, 108, 108, 214, 343], "ζ = 3/2": [14, 14, 20, 20, 37, 47, 60, 60, 60, 60, 66, 66, 73, 91, 91, 93, 93, 108, 108, 214, 343]}}, "density_of_states": {"bin_width_cm-1": 20, "percent_of_modes": [2, 18, 24, 18, 19, 11, 0, 0, 0, 0, 5, 0, 0, 0, 0, 0, 5, 0]}, "mean_frequency_cm-1": 85, "mean_frequency_by_element_cm-1": {"Cs": 52, "Rb": 61, "Zn": 143, "As": 112}, "debye_temperature_of_the_mean_frequency_K": 163, "widest_gap_cm-1": 114, "branch_groups": [{"branches": 19, "range_cm-1": [0, 116], "kinetic_energy_percent": {"Cs": 32, "Rb": 32, "As": 25, "Zn": 12}}, {"branches": 1, "range_cm-1": [208, 214], "kinetic_energy_percent": {"As": 100}}, {"branches": 1, "range_cm-1": [328, 343], "kinetic_energy_percent": {"Zn": 68, "As": 32}}], "zero_point_energy_meV_per_atom": 15.8, "vibrational_free_energy_meV_per_atom": {"50 K": 13, "100 K": 2, "200 K": -35, "298 K": -85, "600 K": -280, "1000 K": -599}, "vibrational_entropy_J_per_K_mol_atoms": {"50 K": 13.9, "100 K": 27.4, "200 K": 43.2, "298 K": 52.9, "600 K": 70.1, "1000 K": 82.8}, "isochoric_heat_capacity_J_per_K_mol_atoms": {"50 K": 16.8, "100 K": 21.6, "200 K": 23.8, "298 K": 24.4, "600 K": 24.8, "1000 K": 24.9}, "isochoric_specific_heat_at_298_K_J_per_g_K": 0.262, "mean_on_site_force_constant_N_per_m": {"Cs": 24, "Rb": 22, "Zn": 121, "As": 81}, "rms_displacement_along_one_axis_at_298_K_Å": {"Cs": 0.184, "Rb": 0.204, "Zn": 0.156, "As": 0.175}, "rms_displacement_along_one_axis_at_0_K_Å": {"Cs": 0.053, "Rb": 0.062, "Zn": 0.054, "As": 0.056}, "rms_displacement_by_axis_at_298_K_Å": {"Cs": {"c": 0.17, "perpendicular to c": 0.191}, "Rb": {"c": 0.256, "perpendicular to c": 0.173}, "Zn": {"c": 0.158, "perpendicular to c": 0.155}, "As": {"c": 0.158, "perpendicular to c": 0.183}}}, "ground_state": {"method": "r²SCAN+rVV10", "program": "dft", "energy_above_hull_meV_per_atom": 2, "magnetic_order": "none"}, "notes_on_the_results": {"notes": ["The zone's boundary is listed only where a wave doubles the cell. The softest mode there has 55% of its kinetic energy on Cs, 31% on As and 14% on Rb, and moves the atoms mostly perpendicular to c.", "The remaining notes are on the crystal's structure and ground state.", "At its size, the gap in r²SCAN+rVV10 is typically 20 to 40% too narrow, by our tests, and can be under half the real one."]}, "run_times": {"this_property": ["r²SCAN+rVV10 single point (7 atoms, 256 k-points): 22 s on 4 vCPUs (Intel Xeon).", "r²SCAN+rVV10 single point, 28 runs: from 12 s (7 atoms, 256 k-points) to 75 s (14 atoms, 128 k-points) on 16 vCPUs, summing to 21 min.", "r²SCAN DFPT permittivity and Born charges with their ground state (7 atoms, 108 k-points, further k-points of its own for the field's response): 30 s on 16 vCPUs (Intel Xeon).", "phonopy, phonon spectrum and thermal properties from given force constants (7 atoms): 2 s on 4 vCPUs (AMD EPYC).", "phonopy, phonon density of states from given force constants (7 atoms): 2 s on 4 vCPUs (AMD EPYC).", "phonopy, phonon dispersion from given force constants (7 atoms): 2 s on 4 vCPUs (AMD EPYC).", "Together these used 5.7 vCPU-hours."]}}